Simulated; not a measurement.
{"formula": "CaRuF5", "space_group": "C2/c", "property": "electric field gradients and quadrupole couplings", "method": {"name": "r²SCAN", "program": "dft", "known_error": "In our tests on 74 crystals, none a known magnet or with a U, 83 quadrupole couplings lay typically 10% from the measured ones, but small ones can be far off, and in four salts with nearly degenerate d orbitals Fe's Mössbauer splittings were mostly 1.6 to 3 times too large."}, "notes": ["The gradients are for atoms at rest. Vzz is the tensor's principal value of largest size. A coupling is the size of eQVzz/h, for the isotope's tabulated quadrupole moment Q (Stone, IAEA, INDC(NDS)-0833, 2021). A site's number counts its element's sites in the structure's order.", "The gradients are those of the magnetic state, whose order, uneven filling of the orbitals or slight distortion can give a site a gradient or an asymmetry that the structure's symmetry forbids. Where it makes a site's atoms differ, the largest is given. An NQR line leaves out the hyperfine field of that order, which would split it.", "The remaining notes are on the crystal's structure and ground state.", "r²SCAN can choose the wrong magnetic order, or give one to a crystal that really has none."], "caution": "The crystal's structure or ground state is in some doubt; see the notes after the results.", "structure": {"cell": {"a": 9.15, "b": 6.576, "c": 7.714, "beta": 114.95}, "sites": [["Ca", "4e", 0, 0.4579, 0.25], ["Ru", "4a", 0, 0, 0], ["F", "4e", 0, 0.1017, 0.25], ["F", "8f", 0.0106, 0.2995, 0.9697], ["F", "8f", 0.2351, 0.0201, 0.6216]], "relaxed_in": "r²SCAN", "starting_structure": "a calculated one from the Open Quantum Materials Database"}, "values": {"sites": {"Ca": {"Vzz_1e21_V_per_m2": -1.98, "asymmetry": 0.13, "Vzz_axis": "towards a neighbouring F", "isotope": "43Ca", "quadrupole_coupling_size_MHz": 1.95, "highest_NQR_line_MHz": 0.417}, "Ru": {"Vzz_1e21_V_per_m2": -18.1, "asymmetry": 0.61, "isotope": "101Ru", "quadrupole_coupling_size_MHz": 201, "highest_NQR_line_MHz": 56.7}, "F1": {"Vzz_1e21_V_per_m2": 14.0, "asymmetry": 0.69}, "F2": {"Vzz_1e21_V_per_m2": 11.1, "asymmetry": 0.08}, "F3": {"Vzz_1e21_V_per_m2": 12.7, "asymmetry": 0.36}}}, "ground_state": {"method": "r²SCAN", "program": "dft", "energy_above_hull_meV_per_atom": 35, "magnetic_order": "antiferromagnetic"}, "notes_on_the_results": {"notes": ["The remaining notes are on the crystal's structure and ground state.", "The crystal's relaxation moved far from the starting structure.", "Without a U, the gap in r²SCAN of a compound with moments on an open d shell can be several times too narrow.", "The ground state leaves out spin–orbit coupling, which is strong on Ru, and can change or remove the moments, and with them the order and any gap."]}, "run_times": {"this_property": ["r²SCAN single point with electric field gradients (28 atoms, 96 k-points, spin-polarised): 42 s on 16 vCPUs (Intel Xeon)."]}}